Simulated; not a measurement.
{"formula": "CuZr4Te8", "space_group": "F-43m", "property": "plasma frequency and Fermi velocity", "method": {"name": "r²SCAN+rVV10", "program": "The DFT code and BoltzTraP2 26.3.1", "known_error": "In our tests on 28 metals, its plasma frequencies missed the measured ones by 13% in the median and were mostly too high, most of all in the magnets Fe and FeSn, at 1.7 and 2.6 times the measured."}, "notes": ["BoltzTraP2 interpolated the bands from 29 irreducible k-points. The sums over the Fermi surface are at 300 K, without spin–orbit coupling. The plasma frequency is Drude's, unscreened. All electrons are taken to have one mean free path λ, which isn't calculated. Correlations that make electrons heavier are left out."], "structure": {"cell": {"a": 11.574}, "sites": [["Cu", "4a", 0, 0, 0], ["Zr", "16e", 0.3794, 0.3794, 0.3794], ["Te", "16e", 0.1261, 0.1261, 0.1261], ["Te", "16e", 0.6289, 0.6289, 0.6289]], "relaxed_in": "r²SCAN+rVV10", "starting_structure": "a calculated one, made by putting other elements into a structure from the Materials Project or the Crystallography Open Database and relaxing it with the learned potential PET-OMat"}, "values": {"plasma_frequency_eV": 2.15, "rms_fermi_velocity_1e5_m_per_s": 3.91, "resistivity_times_mean_free_path_1e-16_ohm_m2": 42.7}, "ground_state": {"method": "r²SCAN+rVV10", "program": "dft", "energy_above_hull_meV_per_atom": 39, "magnetic_order": "none"}, "notes_on_the_results": {"notes": ["On their own k-mesh, these sums have 0.34 states per eV and atom at the Fermi level."]}, "run_times": {"this_property": ["r²SCAN+rVV10 single point with band energies (13 atoms, 5×5×5 k-mesh, bands at 16 k-points): 44 s on 4 vCPUs (Intel Xeon).", "r²SCAN+rVV10 single point with band energies, 2 runs (13 atoms, 5×5×5 k-mesh): 10 s (bands at 29 k-points) and 55 s (bands at 320 k-points) on 16 vCPUs (AMD EPYC).", "BoltzTraP2, band interpolation and Boltzmann transport, 2 runs (13 atoms, 6 bands): 2 s (16 irreducible k-points) and 3 s (29 irreducible k-points) on 4 vCPUs (AMD EPYC).", "Together these used 21 vCPU-minutes."]}}